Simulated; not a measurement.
{"formula": "Ca2Ni3GaGe4", "space_group": "P-4m2", "property": "relaxed structure and formation energy", "method": {"name": "r²SCAN", "program": "dft", "known_error": "On alloys and other crystals with few anions or none in our tests, it missed measured formation enthalpies by 0.05 eV per atom and volumes by 1.5% on average. Its competing phases and elements may have used any of our builds. Put on one zero, their energies agreed within 0.13 meV per atom in nine of ten, but about one magnetic run in fifty ended in another state."}, "notes": ["A learned potential took the relaxation's first steps, and DFT finished it. No distortion of lower symmetry was looked for, except any that an order of spins or orbitals brings, so the crystal may be unstable against one.", "The hull is built from a list of measured and predicted phases of these elements, in the same method. Most of those were relaxed by a learned potential and then loosely by DFT, which in a few left the potential's cell as it was.", "In our tests the cohesive energies of 22 transition metals missed by 0.4 eV per atom on average, and a compound carries its elements' errors in proportion.", "The states at the Fermi level are averaged over about 0.1 eV.", "A label such as Ni1 counts that element's sites, in the structure's order.", "Our list of phases has no other structure of this formula, so none was compared."], "values": {"formation_energy_eV_per_atom": -0.508, "energy_above_hull_meV_per_atom": 36, "cohesive_energy_eV_per_atom": 4.16, "band_gap_eV": 0.0, "states_at_fermi_level_per_eV_per_atom": 0.4, "unenhanced_sommerfeld_coefficient_mJ_per_K2_per_mol_of_atoms": 0.94, "density_g_per_cm3": 6.12, "volume_Å3_per_atom": 16.73, "magnetic_order": "none", "dimensions_of_bonding": 3, "is_polar": false, "nearest_neighbours_Å": {"Ni–Ge": 2.34, "Ga–Ge": 2.52, "Ca–Ge": 3.09}, "neighbours": {"Ca": "8 Ge (4 at 3.09 and 4 at 3.19 Å), 6 Ni (4 at 3.13 and 2 at 3.30 Å) and 2 Ga at 3.30 Å", "Ni1": "4 Ge at 2.52 Å, 4 Ga at 2.88 Å and 4 Ca at 3.30 Å", "Ni2": "5 Ge (1 at 2.34 and 4 at 2.37 Å) and 4 Ca at 3.13 Å", "Ga": "4 Ge at 2.52 Å, 4 Ni at 2.88 Å and 4 Ca at 3.30 Å", "Ge1 and Ge2": "4 Ni at 2.37 Å, 4 Ge at 2.88 Å and 4 Ca at 3.19 Å [distorted cuboctahedron]", "Ge3": "3 Ni (1 at 2.34 and 2 at 2.52 Å), 2 Ga at 2.52 Å and 4 Ca at 3.09 Å"}, "shortest_distances_of_other_pairs_Å": {"Ni–Ni": 3.78}, "lowest_mixture_of_other_formulas": [{"formula": "CaNiGe2", "space_group": "Cmcm", "share_of_atoms": 0.667, "formation_energy_eV_per_atom": -0.57, "structure_is_from": "the Materials Project"}, {"formula": "Ni2Ga3", "space_group": "P-3m1", "share_of_atoms": 0.167, "formation_energy_eV_per_atom": -0.426, "structure_is_from": "the Materials Project"}, {"formula": "CaNi2Ge2", "space_group": "I4/mmm", "share_of_atoms": 0.167, "formation_energy_eV_per_atom": -0.557, "structure_is_from": "the Materials Project"}], "energy_above_that_mixture_meV_per_atom": 36}, "structure": {"cell": {"a": 4.068, "c": 10.109}, "sites": [["Ca", "2g", 0, 0.5, 0.2574], ["Ni", "1a", 0, 0, 0], ["Ni", "2g", 0, 0.5, 0.6212], ["Ga", "1b", 0.5, 0.5, 0], ["Ge", "1c", 0.5, 0.5, 0.5], ["Ge", "1d", 0, 0, 0.5], ["Ge", "2g", 0, 0.5, 0.8532]], "relaxed_in": "r²SCAN", "before_relaxation": {"source": "a calculated one from the Alexandria database", "space_group": "P-4m2", "cell": {"a": 4.102, "c": 10.253}, "sites": [["Ca", "2g", 0, 0.5, 0.2565], ["Ni", "1a", 0, 0, 0], ["Ni", "2g", 0, 0.5, 0.6228], ["Ga", "1b", 0.5, 0.5, 0], ["Ge", "1c", 0.5, 0.5, 0.5], ["Ge", "1d", 0, 0, 0.5], ["Ge", "2g", 0, 0.5, 0.8529]]}}, "notes_on_the_results": {"notes": ["The formation energy is relative to fcc Ca, ferromagnetic fcc Ni, α-Ga and diamond Ge.", "No lower state came from starting with parallel or opposed spins."]}, "run_times": {"relaxation_and_ground_state": ["The learned potential PET-OMat, first guess at the structure, which DFT may not use (10 atoms): 12 s on 4 vCPUs (AMD EPYC).", "r²SCAN single point, 10 runs: from 13 s (10 atoms, 196 k-points, light settings) to 55 s (20 atoms, 98 k-points, spin-polarised, light settings) on 4 vCPUs (AMD EPYC), summing to 4.4 min.", "r²SCAN single point (20 atoms, 128 k-points, spin-polarised, light settings): 33 s on 16 vCPUs (AMD EPYC).", "r²SCAN relaxation (10 atoms, 256 k-points, 5 steps): 11 s on 16 vCPUs (AMD EPYC).", "r²SCAN single point with band energies (10 atoms, 256 k-points, bands at 148 k-points): 14 s on 16 vCPUs (AMD EPYC).", "Together these used 34 vCPU-minutes."]}}